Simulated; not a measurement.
{"formula": "CsLaHgCl6", "space_group": "P-31c", "property": "relaxed structure and formation energy", "method": {"name": "r²SCAN+rVV10", "program": "dft"}, "notes": ["A learned potential took the relaxation's first steps, and DFT finished it. No distortion of lower symmetry was looked for, except any that an order of spins or orbitals brings, so the crystal may be unstable against one.", "The values with spin–orbit coupling rest on a further run, with no atom moved. All the others leave it out.", "The hull is built from a list of measured and predicted phases of these elements, in the same method. Most of those were relaxed by a learned potential and then loosely by DFT, which in a few left the potential's cell as it was.", "Our list of phases has no other structure of this formula, so none was compared.", "The gap of a halide in r²SCAN+rVV10 is typically 25 to 35% too narrow, by our tests."], "structure": {"cell": {"a": 7.12, "c": 14.842}, "sites": [["Cs", "2b", 0, 0, 0], ["La", "2c", "1/3", "2/3", 0.25], ["Hg", "2d", "2/3", "1/3", 0.25], ["Cl", "12i", 0.012, 0.3857, 0.6423]], "relaxed_in": "r²SCAN+rVV10", "before_relaxation": {"source": "a calculated one from the Alexandria database", "space_group": "P-31c", "cell": {"a": 7.237, "c": 15.337}, "sites": [["Cs", "2b", 0, 0, 0], ["La", "2c", "1/3", "2/3", 0.25], ["Hg", "2d", "2/3", "1/3", 0.25], ["Cl", "12i", 0.0081, 0.3844, 0.6457]]}}, "values": {"formation_energy_eV_per_atom": -2.004, "energy_above_hull_meV_per_atom": 107, "cohesive_energy_eV_per_atom": 3.52, "band_gap_eV": 3.37, "gap_is_direct": true, "least_direct_gap_eV": 3.37, "density_g_per_cm3": 3.49, "volume_Å3_per_atom": 36.2, "magnetic_order": "none", "formation_energy_with_spin_orbit_eV_per_atom": -2.0, "band_gap_with_spin_orbit_eV": 3.32, "least_direct_gap_with_spin_orbit_eV": 3.32, "dimensions_of_bonding": 3, "is_polar": false, "nearest_neighbours_Å": {"Hg–Cl": 2.69, "La–Cl": 2.8, "Cs–Cl": 3.43}, "neighbours": {"Cs": "6 Cl at 3.43 Å [CsCl₆ octahedron, angles 86 to 94°]", "La": "6 Cl at 2.80 Å [LaCl₆ octahedron, angles 81 to 100°]", "Hg": "6 Cl at 2.69 Å [HgCl₆ octahedron, angles 85 to 100°]", "Cl": "1 Hg at 2.69 Å, 1 La at 2.80 Å and 1 Cs at 3.43 Å"}, "lowest_mixture_of_other_formulas": [{"formula": "CsHgCl3", "space_group": "P3_2", "share_of_atoms": 0.556, "formation_energy_eV_per_atom": -1.502, "structure_is_from": "the Materials Project"}, {"formula": "LaCl3", "space_group": "P6_3/m", "share_of_atoms": 0.444, "formation_energy_eV_per_atom": -2.871, "structure_is_from": "the Materials Project"}], "energy_above_that_mixture_meV_per_atom": 107}, "notes_on_the_results": {"notes": ["Through its 6 Cl, La shares edges with 3 Hg. Through its 6 Cl, Hg shares edges with 3 La. That count leaves out Cs.", "The formation energy is relative to bcc Cs, double hcp La, solid Hg and Cl₂ molecules.", "No moments survive from a start with parallel spins.", "The band gap is direct, at Γ."], "on_the_method": {"known_error": "On compounds with a large volume per atom in our tests, it missed measured formation enthalpies by 0.06 eV per atom and volumes by 1.7% on average. Its competing phases and elements may have used any of our builds. Put on one zero, their energies agreed within 0.13 meV per atom in nine of ten, but about one magnetic run in fifty ended in another state."}}, "run_times": {"relaxation_and_ground_state": ["The learned potential PET-MAD, first guess at the structure, which DFT may not use (18 atoms): 20 s on 4 vCPUs (AMD EPYC).", "r²SCAN+rVV10 single point (18 atoms, 32 k-points, spin-polarised): 9 s on 16 vCPUs (Intel Xeon).", "r²SCAN+rVV10 single point (18 atoms, 12 k-points): 22 s on 4 vCPUs (Intel Xeon).", "r²SCAN+rVV10 relaxation, 2 runs (18 atoms): 10 s (75 k-points, 2 steps) and 26 s (32 k-points, 8 steps) on 16 vCPUs (Intel Xeon).", "r²SCAN+rVV10 single point with band energies (18 atoms, 32 k-points, bands at 28 k-points): 15 s on 16 vCPUs (Intel Xeon).", "r²SCAN+rVV10 single point with band energies (18 atoms, 32 k-points, bands at 3 k-points): 26 s on 4 vCPUs (Intel Xeon).", "r²SCAN+rVV10+SOC single point with band energies (18 atoms, 12 k-points, bands at 9 k-points): 27 s on 16 vCPUs (Intel Xeon).", "Together these used 28 vCPU-minutes."]}}